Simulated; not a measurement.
{"formula": "Sc7Pt2Te2", "space_group": "Imm2", "property": "plasma frequency and Fermi velocity", "method": {"name": "r²SCAN", "program": "The DFT code and BoltzTraP2 26.3.1", "known_error": "In our tests on 28 metals, its plasma frequencies missed the measured ones by 13% in the median and were mostly too high, most of all in the magnets Fe and FeSn, at 1.7 and 2.6 times the measured."}, "notes": ["BoltzTraP2 interpolated the bands from 372 irreducible k-points. The sums over the Fermi surface are at 300 K, without spin–orbit coupling. The plasma frequency is Drude's, unscreened. All electrons are taken to have one mean free path λ, which isn't calculated. Correlations that make electrons heavier are left out.", "These are the figures of the magnetic order that is given, and can change much with that order."], "caution": "The crystal's structure or ground state is in some doubt; see the notes after the results.", "structure": {"cell": {"a": 3.786, "b": 14.483, "c": 9.014}, "sites": [["Sc", "2a", 0, 0, 0], ["Sc", "4d", 0, 0.1306, 0.4139], ["Sc", "4d", 0, 0.3144, 0.6281], ["Sc", "4d", 0, 0.3568, 0.2691], ["Pt", "4d", 0, 0.2363, 0.9332], ["Te", "2a", 0, 0, 0.6623], ["Te", "2b", 0, 0.5, 0.7603]], "relaxed_in": "r²SCAN", "starting_structure": "a calculated one, made by putting other elements into a structure from the Materials Project or the Crystallography Open Database and relaxing it with the learned potential PET-OMat"}, "values": {"plasma_frequency_eV": 2.07, "rms_fermi_velocity_1e5_m_per_s": 2.2, "resistivity_times_mean_free_path_1e-16_ohm_m2": 27.9, "lowest_plasma_frequency_eV": 0.72, "highest_plasma_frequency_eV": 3.34, "resistivity_times_mean_free_path_along_best_axis_1e-16_ohm_m2": 11.2, "resistivity_times_mean_free_path_along_worst_axis_1e-16_ohm_m2": 207, "spin_polarisation_of_current_percent": 17}, "ground_state": {"method": "r²SCAN", "program": "dft", "energy_above_hull_meV_per_atom": 3, "magnetic_order": "ferromagnetic", "kind_of_order_is_decided_in_this_method": false}, "notes_on_the_results": {"notes": ["The plasma frequency is 3.34 eV along a, 1.07 along c and 0.72 along b, with a root mean square of 2.07.", "The resistivity times λ is 11.2 × 10⁻¹⁶ Ω m² along a, 74.2 along c and 207 along b, with a harmonic mean of 27.9.", "The mean plasma frequency is 1.58 eV for the majority spin and 1.33 eV for the minority spin, which add in squares. In these sums the two spins have 0.40 and 0.36 states per eV and atom, with root-mean-square velocities of 2.31 and 2.06 × 10⁵ m/s. With one relaxation time, the current's spin polarisation is 17%, in favour of the majority spin.", "The remaining notes are on the crystal's structure and ground state.", "The magnetic order is undecided, since a rougher run with opposed spins, which are slight within the atomic spheres, ended near or below parallel spins and wasn't followed up. DFT often gives a metal weak moments that the real one lacks, so this one's may not be real."]}, "run_times": {"this_property": ["r²SCAN single point with band energies, 5 runs (11 atoms, 432 k-points, spin-polarised): from 54 s (bands at 60 k-points) to 1.7 min (bands at 320 k-points) on 16 vCPUs (AMD EPYC), summing to 5.8 min.", "BoltzTraP2, band interpolation and Boltzmann transport, 3 runs (11 atoms, 17 bands): from 4 s (60 irreducible k-points) to 5 s (372 irreducible k-points) on 4 vCPUs (AMD EPYC), summing to 13 s.", "Together these used 93 vCPU-minutes."]}}